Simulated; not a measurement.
{"formula": "Ta2C", "space_group": "P-3m1", "property": "relaxed structure and ground state", "method": {"name": "PBEsol", "program": "dft", "in_general": "The crystal is relaxed with density functional theory in a plane-wave PAW code, using PBEsol, a GGA functional, with spin. DFT starts from a learned potential's guess (PET-MAD or PET-OMat) where that lies near the starting structure, and from the starting structure too where the guess goes far. A few collinear magnetic orders are tried wherever a moment survives, and the relaxation keeps the starting symmetry unless such an order lowers it. All this is at 0 K, for perfectly ordered crystals, without zero-point energy, spin–orbit coupling, a Hubbard U or long-range dispersion forces."}, "values": {"volume_Å3_per_atom": 13.61, "density_g_per_cm3": 15.21, "formation_energy_eV_per_atom": -0.662, "band_gap_eV": 0.0, "magnetic_order": "none"}, "structure": {"cell": {"a": 3.095, "c": 4.922}, "sites": [["Ta", "2d", "1/3", "2/3", 0.2529], ["C", "1a", 0, 0, 0]], "relaxed_in": "PBEsol", "starting_structure": "a measured one from the Crystallography Open Database", "before_relaxation": {"space_group": "P-3m1", "cell": {"a": 3.106, "c": 4.946}, "sites": [["Ta", "2d", "1/3", "2/3", 0.252], ["C", "1a", 0, 0, 0]]}}, "measured": ["Measured at an unlisted temperature: a = 3.106 Å and c = 4.946 Å (Zeitschrift für Kristallographie - New Crystal Structures 216, 329, 2001; COD 8101059). The relaxed volume is 1.2% smaller. In the measured cell, the relaxed fractional coordinates put every atom within 0.01 Å of its measured place."], "notes_on_the_results": {"notes": ["Relaxed Ta₂C: space group P-3m1, 3 atoms in the primitive cell, 13.61 Å³ per atom, 15.21 g/cm³", "Neighbours: Ta has 3 C at 2.18 Å and 12 Ta (3 at 3.02, 3 at 3.06 and 6 at 3.09 Å). C has 6 Ta at 2.18 Å [CTa₆ octahedron].", "Formation energy: −0.662 eV per atom, from bcc Ta (space group Im-3m) and graphite (space group P6_3/mmc).", "Magnetism: no moments. No lower state came from starting with parallel spins.", "Band gap (PBEsol): none, so it is a metal. Its electrons could fill whole bands, but these overlap the next by at least 0.80 eV. The density of states at the Fermi level, averaged over about 0.1 eV, is 0.22 per eV per atom."]}, "run_times": {"this_calculation": ["PBEsol single point, 4 runs (3 atoms): from 3 s (288 k-points, spin-polarised) to 5 s (847 k-points, spin-polarised, light settings) on 4 vCPUs (Intel Xeon), summing to 17 s.", "PBEsol relaxation (3 atoms, 1,125 k-points, 6 steps): 5 s on 4 vCPUs (Intel Xeon).", "PBEsol relaxation (3 atoms, 6,174 k-points, 5 steps): 5 s on 16 vCPUs (AMD EPYC).", "PBEsol single point with band energies (3 atoms, 1,352 k-points, bands at 572 k-points): 11 s on 4 vCPUs (Intel Xeon).", "Together these used 3.5 vCPU-minutes."]}}